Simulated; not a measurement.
{"formula": "C32H22Cd2N6O14", "space_group": "P-1", "property": "effective masses", "method": {"name": "r²SCAN+rVV10 without spin–orbit coupling or phonons, as the bare bands' conductivity masses, averaged over each edge's carriers at 300 K", "program": "The DFT code and BoltzTraP2 26.3.1"}, "notes": ["A carrier's mass is the harmonic mean over directions.", "The distance to the next band is the least at one k-point, among the states within 0.1 eV of the edge.", "A density-of-states mass gives the effective density of states at 300 K, and can lie under the conductivity mass where a band isn't parabolic.", "Values are capped at 50 mₑ. A heavier mass is only rough, and the interpolation's noise can make it far too light.", "Coordinates of k are in the reciprocal axes of the conventional cell.", "The remaining notes are on the crystal's structure and ground state.", "The gap in r²SCAN+rVV10 is typically 20 to 30% too narrow, by our tests."], "caution": "Some of these results are doubtful; see the notes after them.", "values": {"electron_mass_mₑ": "over 50", "electron_masses_by_direction_mₑ": {"along a": 38, "at 6° from c": "over 50", "normal to the ac plane": "over 50"}, "electron_mass_within_layers_mₑ": "over 50", "electron_density_of_states_mass_mₑ": 15, "effective_density_of_conduction_states_at_300_K_per_cm3": 1.5e+21, "conduction_bottom_at": "zone-boundary point k = (0.5, −0.5, 0.5)", "distance_to_the_next_conduction_band_eV": 0.1, "hole_mass_mₑ": 15, "hole_masses_by_direction_mₑ": {"at 2° from b": 6.0, "at 10° from the normal to the bc plane": 27, "normal to the ab plane": "over 50"}, "hole_mass_within_layers_mₑ": 9.9, "hole_density_of_states_mass_mₑ": 15, "effective_density_of_valence_states_at_300_K_per_cm3": 1.4e+21, "valence_top_at": "zone-boundary point k = (0.5, −0.5, 0)", "distance_to_the_next_valence_band_eV": 0.0}, "structure": {"cell": {"a": 8.391, "b": 10.138, "c": 10.331, "alpha": 108.31, "beta": 95.06, "gamma": 102.06}, "sites": [["Cd", "2i", 0.0283, 0.0919, 0.3726], ["C", "2i", 0.0467, 0.8085, 0.2785], ["C", "2i", 0.0663, 0.5623, 0.2795], ["C", "2i", 0.0849, 0.317, 0.2814], ["C", "2i", 0.0932, 0.6692, 0.2198], ["C", "2i", 0.1142, 0.4352, 0.2213], ["C", "2i", 0.1699, 0.6501, 0.1033], ["C", "2i", 0.1945, 0.4173, 0.1073], ["C", "2i", 0.2224, 0.526, 0.0513], ["C", "2i", 0.328, 0.0561, 0.8219], ["C", "2i", 0.3316, 0.8751, 0.6219], ["C", "2i", 0.3796, 0.5698, 0.5663], ["C", "2i", 0.4267, 0.4456, 0.5993], ["C", "2i", 0.4197, 0.2117, 0.4347], ["C", "2i", 0.4221, 0.02, 0.2092], ["C", "2i", 0.4918, 0.0689, 0.8709], ["C", "2i", 0.4952, 0.8801, 0.6637], ["O", "2i", 0.0243, 0.849, 0.4027], ["O", "2i", 0.0136, 0.3324, 0.3855], ["O", "2i", 0.0387, 0.8821, 0.2015], ["O", "2i", 0.1355, 0.2072, 0.2242], ["O", "2i", 0.2977, 0.153, 0.475], ["O", "2i", 0.3344, 0.6056, 0.8848], ["O", "2i", 0.3554, 0.3976, 0.8887], ["N", "2i", 0.2502, 0.9611, 0.6992], ["N", "2i", 0.31, 0.5084, 0.9333], ["N", "2i", 0.4856, 0.3539, 0.4839], ["H", "2i", 0.0087, 0.5771, 0.3715], ["H", "2i", 0.1871, 0.7315, 0.0554], ["H", "2i", 0.2336, 0.3199, 0.0644], ["H", "2i", 0.2549, 0.1221, 0.8808], ["H", "2i", 0.2625, 0.8, 0.5234], ["H", "2i", 0.2679, 0.5301, 0.4885], ["H", "2i", 0.3209, 0.3808, 0.6235], ["H", "2i", 0.2941, 0.0136, 0.1746], ["H", "2i", 0.3531, 0.6417, 0.66], ["H", "2i", 0.4503, 0.8526, 0.029], ["H", "2i", 0.4748, 0.5127, 0.3108]], "relaxed_in": "r²SCAN+rVV10", "starting_structure": "a measured one from the Crystallography Open Database"}, "ground_state": {"method": "r²SCAN+rVV10", "program": "dft", "energy_above_hull_meV_per_atom": 298, "magnetic_order": "none"}, "notes_on_the_results": {"notes": ["Electrons, whose edge lies at the zone-boundary point k = (0.5, −0.5, 0.5): 38.5 mₑ along a, 520 at 6° from c and 7100 normal to the ac plane, with a harmonic mean of 110. Within the layers the mass runs from 38.5 mₑ along a to 2800 at 12° from b, with a harmonic mean of 76, or 43.5 with the heavier counted as 50. Their density-of-states mass, with all bands and valleys, is 15.5 mₑ. At the edge's own wavevector, the next band lies 0.16 eV higher. Among the states within 0.1 eV of the edge, that vertical distance falls to about 0.10 eV.", "The valence band comes within 0.02 eV of its top at the zone-boundary point k = (0.5, −0.5, 0.5) too.", "Holes, whose edge lies at the zone-boundary point k = (0.5, −0.5, 0): 6.05 mₑ at 2° from b, 26.8 at 10° from the normal to the bc plane and 670 normal to the ab plane, with a harmonic mean of 14.7. Within the layers the mass runs from 6.05 mₑ at 2° from b to 26.8 at 10° from the normal to the bc plane, with a harmonic mean of 9.88. Their band comes within 0.02 eV of that edge at the zone-boundary point k = (0.5, −0.5, 0.5), where the gap counts as direct. Their density-of-states mass, with all bands and valleys, is 14.6 mₑ. At the edge's own wavevector, the next band lies 0.11 eV lower. Among the states within 0.1 eV of the edge, that vertical distance falls to zero.", "The remaining notes are on the crystal's structure and ground state.", "Its volume ends 5% smaller than in the measured structure from which it began. The calculation leaves out thermal and zero-point expansion."], "on_the_method": {"known_error": "We have no test on bands as narrow as its electrons' and holes', whose masses depend strongly on the functional, and whose real carriers often hop as small polarons."}}, "run_times": {"this_property": ["r²SCAN+rVV10 single point with band energies, 6 runs (76 atoms, 18 k-points): from 9 s (bands at 1 k-point) to 92 s (bands at 320 k-points) on 16 vCPUs (AMD EPYC), summing to 5.4 min.", "BoltzTraP2, band interpolation and Boltzmann transport (76 atoms, 8 bands, 469 irreducible k-points): 6 s on 4 vCPUs (AMD EPYC).", "Together these used 87 vCPU-minutes."]}}